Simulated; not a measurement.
{"material": "amorphous Hf₃₈Al₂₉Y₂₆Zr₇ oxide", "family": "amorphous high-κ oxides", "design": {"base": "Hf", "second": "Y", "second_percent": 26, "third": "Zr", "third_percent": 7, "fourth": "Al", "fourth_percent": 29, "nitrogen": 0}, "nominal_atomic_percent": {"Al": 10.64, "Hf": 13.94, "O": 63.3, "Y": 9.54, "Zr": 2.57}, "method": "The learned potential PET-MAD-S 1.6 cooled 6 melts of about 99 atoms (starting temperature 4300 to 4400 K) at 94 to 97 K/ps, with its pressure corrected to DFT's, to 45% of their starting temperature, and then to 300 K in a few ps. r²SCAN+rVV10 then relaxed each glass's atoms and volume at 0 K. Springs kept the hot anions from pairing. So fast a quench leaves more disorder than a real glass has, and the composition may really crystallise or unmix. VASP then calculated the cells in r²SCAN+rVV10 at one k-point, without spin. A cell counts as relaxed if no force is over 0.15 eV/Å. A learned potential proposes how the ions follow a strain or a field, and directions in which it slides are pinned. That can leave one cell's modulus a fifth too high. The moduli are Voigt's averages, an upper bound. Neighbours are counted within 1.32 times the cation's usual distance to its three nearest anions, and their means are over the cations. The mean bond length averages each kind of bond's median. The formation energy is from the elements' crystals and molecules, whose runs had their own cutoff and k-meshes, with no correction. The electrons' responses are plain r²SCAN's. The spectrum is of independent electrons on a finer mesh, with the empty bands raised by HSE06's shift. Tauc's line is fitted where α is 30,000 to 200,000 per cm, and no gap is given where it ends well below the cells' lowest transitions. The index is at 633 nm, from ε∞ in a finite field, with that spectrum's dispersion.", "check_against_measurements": {"summary": "Against measurements on dense films and bulk glasses of oxides and oxynitrides, this method's mean error, and its root-mean-square error in a change, were: density 1% low and 5% (45 cases); Young's modulus 18% low and 21% (29 cases); index 1% high and 3% (34 cases); dielectric constant κ 3% low and 37% (76 cases); Tauc gap 13% low and 23% (31 cases, and 1 with no value). Over amorphous materials of all sorts, they were 1% high and 2% for 50 bond lengths, and 1% high and 13% for 53 coordination numbers. No formation energy or thermal conductivity was compared.", "properties": {"density": {"bar": "met", "least_change_taken_as_resolved": "12%"}, "Young's modulus": {"bar": "missed, with an error in a change of 21% (23% among films), against a bar of 11% and 64% for predicting no change", "least_change_taken_as_resolved": "26%"}, "refractive index": {"bar": "missed, with an error in a change of 4.1% among films, against a bar of 3.5% and 19% for predicting no change", "least_change_taken_as_resolved": "7%"}, "dielectric constant κ": {"bar": "missed, with an error in a change of 37% (45% among films), against a bar of 15% and 90% for predicting no change", "least_change_taken_as_resolved": "57%"}, "Tauc gap": {"bar": "missed, with an error in a change of 23%, against a bar of 9% and 39% for predicting no change", "least_change_taken_as_resolved": "26%"}, "mean bond length": {"bar": "missed, with an error in a change of 2.7% among films, against a bar of 2% and 22% for predicting no change", "least_change_taken_as_resolved": "4%"}, "mean coordination number": {"bar": "missed, with an error in a change of 13% (15% among films), against a bar of 10% and 69% for predicting no change", "least_change_taken_as_resolved": "17%"}}}, "density_g_per_cm3": {"mean": 6.476, "standard_error": 0.063, "cells": 6}, "youngs_modulus_gpa": {"mean": 132.853, "standard_error": 2.101, "cells": 6}, "refractive_index": {"mean": 1.951, "standard_error": 0.009, "cells": 4}, "static_dielectric_constant": {"mean": 15.564, "standard_error": 0.743, "cells": 4}, "tauc_gap_ev": {"mean": 5.639, "standard_error": 0.048, "cells": 4}, "mean_coordination": {"mean": 5.904, "standard_error": 0.044, "cells": 6}, "mean_bond_length_angstrom": {"mean": 2.101, "standard_error": 0.004, "cells": 6}, "formation_energy_ev_per_atom": {"mean": -3.63, "standard_error": 0.009, "cells": 6}, "reuss_lower_bound_on_youngs_modulus_gpa": 118.292, "neighbours": {"Al": {"O": {"number": 4.651, "median_distance_angstrom": 1.811}}, "Hf": {"O": {"number": 6.229, "median_distance_angstrom": 2.099}}, "O": {"Al": {"number": 0.779, "median_distance_angstrom": 1.811}, "Hf": {"number": 1.375, "median_distance_angstrom": 2.099}, "Y": {"number": 1.021, "median_distance_angstrom": 2.321}, "Zr": {"number": 0.247, "median_distance_angstrom": 2.118}}, "Y": {"O": {"number": 6.737, "median_distance_angstrom": 2.321}}, "Zr": {"O": {"number": 6.2, "median_distance_angstrom": 2.118}}}, "spectrum": {"note": "Near and below the gap it includes the defect states that so fast a quench leaves.", "photon_energy_ev": [4.6, 5.1, 5.6, 6.1, 6.6, 7.1, 7.6, 8.1, 8.6], "epsilon_2": [0.0, 0.0, 0.02, 0.234, 0.906, 2.032, 3.222, 4.112, 4.589]}, "notes_on_the_results": {"remarks": ["HSE06's highest filled and lowest empty levels at Γ, which may be a defect's, lie 5.60, 5.58, 5.31, 5.51 eV apart in the cells. It puts the six levels on each side of the gap 1.12 eV further apart, on average, than r²SCAN does.", "Tauc's line is fitted to the cells' mean r²SCAN spectrum of independent electrons, raised by that much, where α is 30,000 to 200,000 cm⁻¹. α first reaches 10,000 cm⁻¹ at 5.85 eV and 100,000 cm⁻¹ at 6.50 eV.", "The cells' own indices are 1.937, 1.973, 1.935, 1.960, and those cells' mean density is 6.434 g/cm³."]}, "run_times": ["melt and quench on the learned potential PET-MAD-S 1.6 (with VASP's single points, to correct its pressure), 6 runs (98 to 101 atoms): 3,871 to 8,165 s each on 4 vCPUs (AMD EPYC, Intel Xeon).", "r²SCAN+rVV10 relaxation in VASP, 6 runs (98 to 101 atoms): 245 to 1,233 s each on 16 vCPUs (AMD EPYC, Intel Xeon).", "r²SCAN response to a field in VASP, 4 runs (98 to 101 atoms): 1,308 to 1,994 s each on 16 vCPUs (AMD EPYC, Intel Xeon).", "r²SCAN+rVV10 force constants in VASP, 4 runs (98 to 101 atoms): 486 to 1,108 s each on 16 vCPUs (AMD EPYC, Intel Xeon).", "r²SCAN+rVV10 elastic constants in VASP, 6 runs (98 to 101 atoms): 855 to 1,804 s each on 16 vCPUs (AMD EPYC, Intel Xeon).", "HSE06 levels in VASP, 4 runs (98 to 101 atoms): 182 to 330 s each on 16 vCPUs (AMD EPYC, Intel Xeon).", "r²SCAN optical spectrum in VASP, 4 runs (98 to 101 atoms): 475 to 1,458 s each on 16 vCPUs (AMD EPYC, Intel Xeon)."]}